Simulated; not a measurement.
{"material": "amorphous Ge₄₁Sb₂₅Se₃₄", "nominal_atomic_percent": {"Ge": 41.0, "Sb": 25.0, "Se": 34.0}, "how_its_cells_were_made": "A learned potential (a NEP) cooled 6 melts of about 100 atoms (starting temperature 1200 K) at 0.7 K/ps, under 0.3 GPa, and another, PET-MAD, annealed them. VASP, in r²SCAN+rVV10 without spin, then relaxed each glass's atoms and volume at 0 K. The melts were cooled under a load, which was chosen to bring six trial glasses near their measured densities. So fast a quench leaves more disorder than a real glass has, and the composition may really crystallise or unmix.", "cells": 6, "density": {"method": "The volume that VASP's r²SCAN+rVV10 gave after the learned potential's quench.", "known_error": "It was about 4% under the measured density in 32 chalcogenide glasses and films.", "g_per_cm3": 5.25}, "thermal_conductivity": {"method": "Calculated by the harmonic theory of Allen and Feldman, in r²SCAN+rVV10 without spin, by our plane-wave PAW DFT code. That relaxed each cell's atoms again at its volume, to 0.003 eV/Å, and found its force constants by perturbation theory, at 300 eV and Γ. They were interpolated to 4×4×4 wavevectors, with the long-ranged forces of the Born charges. Those forces are left out in cells 1, 3, 4, 5 and 6, where the filled and empty levels at that k-point, which may be a defect's, lie within 0.5 eV, and the levels there are smeared by 0.05 eV. A mode's diffusivity sums its couplings to the others by the heat flux, and we gave that sum's delta function a Gaussian's standard deviation of 0.39 to 0.42 meV, which is four spacings of the lower half of the modes. The modes have Bose–Einstein statistics, and the structure is frozen at every temperature. Anharmonicity, the long free paths of sound waves, any electrons' heat and a film's interfaces are left out.", "known_error": "It usually reads low, and it failed its check on changes. For about 35 chalcogenide glasses and films at room temperature, it gave a median of about 0.75 of the measured value, and 0.6 to 1.15 for eight in ten. Most bulk selenides read about 0.7, as did Ge₂Sb₂Te₅, the best-measured film, while one laboratory's films and two Te-rich glasses mostly read high. It followed the changes among bulk Ge–Ga–Se glasses, but among like tellurides it did worse than assuming none. Other temperatures are unchecked, and many such glasses soften or crystallise below 600 K.", "numerical_tests": "In tests on about ten chalcogenide cells, another k-point moved the value at 300 K by up to 4%, and the recommended 500 eV by about 1% at most. Leaving out the Born charges' forces lowered it by 2 to 6%. VASP's force constants, with our own sum, gave 7% more in one cell. Twice the atoms moved GeSe₂'s by −1 ± 3%.", "at_300_k_w_per_m_k": 0.179, "its_standard_error_over_the_cells": 0.005, "by_cell_at_300_k_w_per_m_k": {"1": 0.165, "2": 0.164, "3": 0.184, "4": 0.19, "5": 0.194, "6": 0.179}, "thermal_diffusivity_at_300_k_mm2_per_s": 0.125, "by_temperature_w_per_m_k": {"100 K": 0.163, "150 K": 0.172, "200 K": 0.176, "250 K": 0.178, "300 K": 0.179, "400 K": 0.18, "500 K": 0.181, "600 K": 0.181}}, "minimum_thermal_conductivity": {"method": "Cahill and Pohl's formula, for comparison, with the speeds of sound from Voigt's averages of VASP's r²SCAN+rVV10 elastic constants. For those a learned potential proposed how the ions follow a strain.", "known_error": "It reads high. For about 35 chalcogenides, the value at 300 K was a median 1.3 times the measured one, and 1.1 to 2.1 for eight in ten. Such cells' Young's moduli average about 14% under the measured ones, so the speeds are probably a little low.", "longitudinal_and_transverse_speeds_km_per_s": [2.91, 1.63], "at_300_k_w_per_m_k": 0.37, "at_high_temperature_w_per_m_k": 0.38}, "thermodynamics": {"method": "Our harmonic sums over the same r²SCAN+rVV10 modes of our DFT code, at constant volume.", "known_error": "They weren't checked against measurements. They leave out anharmonicity, expansion, the glass transition and the configurational entropy.", "heat_capacity_j_per_g_k": {"100 K": 0.205, "150 K": 0.242, "200 K": 0.26, "250 K": 0.269, "300 K": 0.274, "400 K": 0.279, "500 K": 0.282, "600 K": 0.283}, "vibrational_entropy_at_300_k_j_per_k_and_mole_of_atoms": 41.1, "zero_point_energy_mev_per_atom": 25.3}, "vibrations": {"method": "Our sums over the same harmonic r²SCAN+rVV10 modes and Allen–Feldman diffusivities of our DFT code, with the cells pooled. A participation ratio is 1 where all atoms share a mode's energy equally.", "known_error": "They weren't checked against measurements. In four cells of various glasses, VASP's wavenumbers agreed within about 5 cm⁻¹ (root mean square). So small a cell describes the lowest band poorly, and overstates a localised mode's participation ratio.", "columns": ["per cent of the modes", "their mean diffusivity in mm²/s", "per cent of the conductivity at 300 K", "their mean participation ratio at Γ", "per cent of the infrared intensity at Γ, by the Born charges of cell 2"], "by_wavenumber_per_cm": {"0 to 20": [1.3, 0.71, 7.6, 0.29, 0.1], "20 to 40": [6.9, 0.348, 20.0, 0.44, 1.9], "40 to 60": [11.1, 0.248, 23.1, 0.48, 3.4], "60 to 80": [12.4, 0.191, 19.8, 0.49, 5.1], "80 to 100": [10.8, 0.137, 12.3, 0.46, 6.1], "100 to 120": [7.0, 0.092, 5.3, 0.36, 6.0], "120 to 140": [5.0, 0.061, 2.5, 0.24, 8.5], "140 to 160": [6.3, 0.047, 2.4, 0.22, 6.2], "160 to 180": [6.7, 0.035, 1.9, 0.19, 10.1], "180 to 200": [7.2, 0.031, 1.7, 0.17, 15.9], "200 to 220": [6.9, 0.027, 1.5, 0.16, 10.3], "220 to 240": [5.9, 0.018, 0.8, 0.12, 6.3], "240 to 260": [5.7, 0.017, 0.7, 0.12, 9.2], "260 to 280": [4.7, 0.013, 0.4, 0.09, 7.3], "280 to 300": [1.9, 0.005, 0.1, 0.05, 2.3], "300 to 320": [0.2, 0.0, 0.0, 0.03, 1.3]}}, "run_times": ["r²SCAN+rVV10 relaxation, perturbation theory and Allen–Feldman sums in our DFT code, 5 runs (97 to 103 atoms): 788 to 1,037 s each on 16 vCPUs (AMD EPYC).", "r²SCAN+rVV10 relaxation, perturbation theory with a field and Allen–Feldman sums in our DFT code (103 atoms): 1,051 s on 16 vCPUs (AMD EPYC)."]}